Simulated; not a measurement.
{"formula": "Sr2ZnGeSi2", "space_group": "P6_3/mmc", "property": "plasma frequency and Fermi velocity", "method": {"name": "r²SCAN", "program": "The DFT code and BoltzTraP2 26.3.1", "known_error": "In our tests on 28 metals, its plasma frequencies missed the measured ones by 13% in the median and were mostly too high, most of all in the magnets Fe and FeSn, at 1.7 and 2.6 times the measured."}, "notes": ["BoltzTraP2 interpolated the bands from 156 irreducible k-points. The sums over the Fermi surface are at 300 K, without spin–orbit coupling. The plasma frequency is Drude's, unscreened. All electrons are taken to have one mean free path λ, which isn't calculated. Correlations that make electrons heavier are left out."], "values": {"plasma_frequency_eV": 3.14, "rms_fermi_velocity_1e5_m_per_s": 5.6, "resistivity_times_mean_free_path_1e-16_ohm_m2": 29.6, "lowest_plasma_frequency_eV": 1.07, "highest_plasma_frequency_eV": 3.77, "resistivity_times_mean_free_path_along_best_axis_1e-16_ohm_m2": 21.3, "resistivity_times_mean_free_path_along_worst_axis_1e-16_ohm_m2": 140}, "structure": {"cell": {"a": 4.181, "c": 18.853}, "sites": [["Sr", "4e", 0, 0, 0.1276], ["Zn", "2c", "1/3", "2/3", 0.25], ["Ge", "2d", "1/3", "2/3", 0.75], ["Si", "4f", "1/3", "2/3", 0.0165]], "relaxed_in": "r²SCAN", "starting_structure": "a calculated one, made by putting other elements into a structure from the Materials Project or the Crystallography Open Database and relaxing it with the learned potential PET-OMat"}, "ground_state": {"method": "r²SCAN", "program": "dft", "energy_above_hull_meV_per_atom": 43, "magnetic_order": "none"}, "notes_on_the_results": {"notes": ["The plasma frequency is 3.77 eV in the ab plane and 1.07 along c, with a root mean square of 3.14. On their own k-mesh, these sums have 0.29 states per eV and atom at the Fermi level.", "The resistivity times λ is 21.3 × 10⁻¹⁶ Ω m² in the ab plane and 140 along c, with a harmonic mean of 29.6."]}, "run_times": {"this_property": ["r²SCAN single point with band energies (12 atoms, 300 k-points, bands at 32 k-points): 19 s on 4 vCPUs (AMD EPYC).", "r²SCAN single point with band energies, 4 runs (12 atoms, 300 k-points): from 6 s (bands at 90 k-points) to 16 s (bands at 320 k-points) on 16 vCPUs (AMD EPYC), summing to 46 s.", "BoltzTraP2, band interpolation and Boltzmann transport, 3 runs (12 atoms, 8 bands): from 5 s (32 irreducible k-points) to 6 s (156 irreducible k-points) on 4 vCPUs (AMD EPYC), summing to 16 s.", "Together these used 15 vCPU-minutes."]}}